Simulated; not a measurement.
{"formula": "SiO2", "space_group": "C2/c", "property": "large polarons", "method": {"name": "r²SCAN, by Fröhlich's model and Feynman's solution of it, from the band masses, the Born charges and the vibrations at Γ", "program": "dft", "known_error": "In our tests on six simple semiconductors and halides, the electrons' coupling lay within 20% of the value that follows from measurements in five (listed by Devreese, arXiv:cond-mat/0004497) and was half of it in CuCl (whose measured phonon we took from memory), and holes, edges of d or f bands and compounds of Pb, Bi or Po weren't tested."}, "notes": ["Masses are in electron masses, at the polar phonons' energy from each band edge, and α is the Fröhlich coupling. The model leaves out short-range forces, which can trap a carrier whatever its α.", "Here k is in the reciprocal vectors of the cell that is given.", "The remaining notes are on the crystal's structure and ground state.", "The gap in r²SCAN is typically 20 to 30% too narrow, by our tests."], "structure": {"cell": {"a": 13.793, "b": 4.868, "c": 8.713, "beta": 128.86}, "sites": [["Si", "4e", 0, 0.0315, 0.25], ["Si", "8f", 0.1666, 0.2519, 0.1536], ["O", "8f", 0.0642, 0.2247, 0.1861], ["O", "8f", 0.1056, 0.161, 0.9317], ["O", "8f", 0.212, 0.4331, 0.6869]], "relaxed_in": "r²SCAN", "starting_structure": "a measured one from the Crystallography Open Database"}, "values": {"electron_frohlich_coupling": 1.61, "electron_polaron_binding_meV": 172, "electron_polaron_mass_m_e": 0.69, "hole_frohlich_coupling": 5.43, "hole_polaron_binding_meV": null, "hole_polaron_mass_m_e": null, "mean_longitudinal_polar_phonon_meV": 104}, "ground_state": {"method": "r²SCAN", "program": "dft", "energy_above_hull_meV_per_atom": 0, "magnetic_order": "none"}, "notes_on_the_results": {"notes": ["ε∞ is 2.37 and ε₀ is 4.40, and 1/ε∞ − 1/ε₀, as a mean over directions, is 0.194. The longitudinal polar modes that screen most lie between 58 and 155 meV.", "Electrons, at Γ: the conductivity mass is 0.51, and α uses ⟨√m⟩² = 0.50. Summed over the polar modes, α is 1.61, and with a mean phonon of 104 meV the length √(ħ/2mω) is 8.5 Å. The polaron is bound by 172 meV, and its mass is 0.69.", "Holes, at a point near k = (1, 0.37, 0): the conductivity mass is 8.9, and α uses ⟨√m⟩² = 5.7. Summed over the polar modes, α is 5.43, and with a mean phonon of 104 meV the length √(ħ/2mω) is 2.5 Å. The polaron is bound by 615 meV, and its mass is 46. With the band's anisotropy, the coupling adds to the polaron's mass, to first order, as α = 5.73 would in a round band. By direction and band, the masses run from about 2.2 to 9.4 or more, so one mass stands for them only roughly. The polaron's binding and mass count as no value, and α is rough, since the length is too short for a model that treats the crystal as a continuum. Many carriers would lie further from the edge than the band was followed, so the conductivity mass and the polaron's mass are rough.", "Each band within 0.12 eV of an edge is calculated out to 0.4 Å⁻¹ from it, and interpolated smoothly between the calculated directions. The conductivity mass is from the carriers' mean squared speed in those bands, by Boltzmann's weights. Their kT is set to two fifths of the phonons' energy, so that a parabolic band's current would be carried at that energy.", "For the coupling and the range of masses, a band is taken as a parabola in each direction, which understates α and the polaron's mass where it flattens further out. Where it doesn't reach the phonons' energy, the parabola is fitted where it comes nearest to that, and is rough. In the coupling, a split-off band counts by its Boltzmann factor at 300 K, or is left out if it's over 0.04 eV away and flat in some direction. A polaron's mass is the conductivity mass times the factor that Feynman's whole solution gives for the ellipsoid that best fits its band."]}, "run_times": {"this_property": ["r²SCAN DFPT Γ-point phonons, permittivity and Born charges with their ground state (18 atoms, 45 k-points): 87 s on 16 vCPUs (AMD EPYC).", "r²SCAN single point with band energies, 2 runs (18 atoms, 45 k-points): 6 s (bands at 105 k-points) and 15 s (bands at 197 k-points) on 16 vCPUs.", "r²SCAN single point with band energies (18 atoms, 45 k-points, bands at 1 k-point): 11 s on 4 vCPUs (AMD EPYC).", "Together these used 30 vCPU-minutes."]}}